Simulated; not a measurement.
{"property": "core-level binding energies and their shifts (XPS)", "surface": "bare amorphous InGaZnO₄", "species": "MgCp2 (bis(cyclopentadienyl)magnesium), adsorbed whole. Its Mg is bonded to 2 O of the surface; 1 of its C is bonded to 1 Zn of the surface; 1 of its C is bonded to 1 Ga of the surface. Within the adsorbate 5 Mg–C bonds opened.", "structure_from": "r²SCAN+rVV10 in our DFT code relaxed it, after a search with a learned potential. It's the lowest structure found in which the adsorbate stays whole, but the search also met a lower product of a reaction. In that functional it lies at -2.74 eV from the clean slab and the free adsorbate.", "series": ["Core levels after adsorption of the compounds MCp2 on bare amorphous InGaZnO₄, changing the central atom M"], "slab": "The slab was cut from a glass that the learned potential PET-MAD-S 1.6 quenched from the melt, and that r²SCAN+rVV10 relaxed to zero stress. Its lower part is held, and carries three split water molecules. That potential placed the water, and annealed the slab, and r²SCAN+rVV10 then chose among several forms. Here its cell has 51 O, 12 Zn, 12 In, 12 Ga, 16 H, Mg and 10 C in all, on 1.16 nm², which makes 0.86 of the added species per nm². This is one patch of 1.2 nm² of one glass, whose sites differ from each other and from other patches'.", "definition": "A binding energy is the energy that takes one electron out of that atom's core shell, with the other electrons relaxed and the nuclei held, as in the main line of an X-ray photoelectron spectrum (XPS). It counts from the clean face's vacuum level, with the substrate's own lines held where they are on the clean face, as spectra are aligned in practice. A measured spectrum counts from the sample's Fermi level, and so lies several eV lower, so it's the distances between the lines here, the substrate's included, that compare with one. A shift is this line less the other, so that a positive one is a higher binding energy. Its initial-state part is the change in the depth of the shell's Kohn–Sham level without a hole, and its final-state part is the rest, which is negative where the hole is better screened. Satellites, multiplets and vibrations are left out.", "method": "Plane-wave PAW DFT in VASP 6.6.1, in r²SCAN, HSE06 and PBEsol, all on that one structure, with a cutoff of 450 eV, real-space projectors, Gaussian smearing of 0.05 eV, the Γ point, and the Coulomb kernel cut off across the vacuum. The PAW files are O, Zn, In_d, Ga_d, H, Mg_GW and C. Each energy is the difference of two self-consistent total energies, with and without the hole (ΔSCF). The hole is spherical and has no spin, and the rest of the core is frozen. The runs have no spin. The electron leaves the slab. Our own classical correction turns the thin slab, with a hole in every cell, into a thick solid with one hole. It treats the hole as a charge in a layered dielectric (after Komsa and Pasquarello, Phys. Rev. Lett. 110, 095505, 2013), whose permittivity is the slab's own answer to a field in r²SCAN. With a hole the bands' fillings are held, with few or no empty bands, so VASP's warnings of too few bands and of their order are expected. The energy is minimised until a step gains under 3 meV, or for at most 16 steps (twice, if those still gain over 30), in PBEsol from the ground state's orbitals, and then in each other functional from the last one's. That aims at the state which grows out of the ground state, though where the hole pulls an empty level down, electrons can drift into it. Charges are Bader's, from critic2, and count the hole's own. They're only a rough guide to a shift, since a hole makes its atom's basin swell, and the border between two atoms of one element moves easily. So a species' gain of Bader electrons overstates what the hole draws from the slab, most of all where its atom is bonded to the surface. A bond here is a distance within about 0.4 Å of the sum of two covalent radii.", "scale": "The calculation gives only differences, so each functional is made to match one measured line of each element, which no shift depends on: Mg 2p3/2 at 49.5 eV from the Fermi level in magnesium (as given by the X-Ray Data Booklet), with HSE06 made to match r²SCAN on MgCp2 gas instead; C 1s at 290.84 eV in CH4 gas (as given by Wang and Chong, 2025); Zn 2p3/2 at 1021.8 eV from the Fermi level in zinc (as given by the X-Ray Data Booklet), with HSE06 made to match r²SCAN on ZnMe2 gas instead; O 1s at 539.9 eV in H2O gas (as given by Ozaki et al., 2016); Ga 2p3/2 at 1116.4 eV from the Fermi level in gallium (as given by the X-Ray Data Booklet), with HSE06 made to match r²SCAN on GaMe3 gas instead; In 3d5/2 at 443.9 eV from the Fermi level in indium (as given by the X-Ray Data Booklet), with HSE06 made to match r²SCAN on InMe3 gas instead. ", "known_errors": "Our lab check was on OH, water and small molecules on oxides, half of them on TiO₂. r²SCAN missed 14 measured shifts between two lines of one element in one sample by 0.30 eV on average, or 11% of their mean size (HSE06 by 0.31 eV and PBEsol by 0.29 eV), and by 1.1 at most, and had the right sign in 14 of the 14 of 0.2 eV or more. It missed 4 distances between lines of unlike elements by 0.34 eV on average, or 0.16% (HSE06 by 0.26 eV and PBEsol by 0.53 eV), and by 0.5 at most. That met our own marks. It had no case like this one, with such a species on this sort of substrate, so these values' errors may be larger. The scale of Mg, Zn, Ga and In is set in a metallic crystal, and carries over to other materials less well. On such scales r²SCAN's binding energies of gases were off from measurements by -0.1 to +0.1 eV for Sn, -1.2 to -0.3 eV for Ti, -1.1 to -0.3 eV for Cr, +0.3 to +0.4 eV for Fe and +0.2 to +0.9 eV for Co (at most 0.3%), and no other element was tested. A distance between such a line and another element's has that error too, and shifts between like compounds should be surer. On the molecules by which we chose the PAW files, r²SCAN's shifts differed on average from those of all-electron PySCF, whose whole core relaxes, by 0.29 eV for Mg (12%; 4 molecules; 0.07 eV in the final-state part alone), 0.05 eV for C (1%; 10 molecules; 0.03 eV in the final-state part alone), 0.14 eV for Zn (6%; 3 molecules; 0.29 eV in the final-state part alone), 0.03 eV for O (2%; 8 molecules; 0.05 eV in the final-state part alone), 0.04 eV for Ga (2%; 4 molecules; 0.29 eV in the final-state part alone) and 0.04 eV for In (2%; 3 molecules; 0.08 eV in the final-state part alone). In tests on a few insulators and semiconductors, a line moved by 0.03 eV on average and 0.16 at most with the holes twice as far apart, at the same coverage (21 holes, in PBEsol); by 0.03 eV on average and 0.10 at most with a thicker slab (9 holes, in PBEsol); by 0.01 eV on average and 0.08 at most with a finer k-mesh (15 holes, in PBEsol); by 0.03 eV on average and 0.13 at most with a cutoff of 600 eV and exact projectors (9 holes, in r²SCAN). Between our thin slabs of one compound, the distance of the substrate's own lines from each other varies by up to about 0.4 eV (0.7 in SrTiO₃). No shift of a surface species from a free molecule was checked against measurements, and such a one also has the error of the face's vacuum level. The lines are for this coverage, and include the field of the species in the other cells. In three PBEsol tests outside metals, a quarter of the coverage moved a line by 0.14 to 0.37 eV, or 14 to 27% of the species' change to the vacuum level. A line also depends on its structure: bonds 0.02 Å shorter moved one molecule's Hf 4f by 0.22 eV.", "doubts_on_the_structure": ["It counts as whole, but has 5 Mg–C bonds stretched by over 18%, and so has gone part of the way to a reaction."], "substrate": {"about": "Its own lines are of a hole on one atom near the clean slab's middle, which is only 5 Å under its outermost atoms, moved by their initial-state shifts to the mean of that element's atoms there.", "binding_energy_eV": {"In 3d5/2": {"r²SCAN": 450.38, "HSE06": 450.5, "PBEsol": 450.19}, "Ga 2p3/2": {"r²SCAN": 1123.01, "HSE06": 1123.15, "PBEsol": 1122.76}, "Zn 2p3/2": {"r²SCAN": 1027.16, "HSE06": 1027.3, "PBEsol": 1027.0}, "O 1s": {"r²SCAN": 536.04, "HSE06": 536.05, "PBEsol": 536.09}}, "standard_deviation_of_those_atoms'_levels_in_r²SCAN_eV": {"In": 0.25, "Ga": 0.2, "Zn": 0.23, "O": 0.27}, "electronic_permittivity_in_the_slab's_middle_in_r²SCAN": 4.2, "change_of_the_vacuum_level_from_the_clean_face's_in_r²SCAN_eV": -0.56}, "lines": [{"line": "Mg 2p3/2", "atom": "Mg1", "which_is": "Mg in MgCp2, bonded to 2 C, and to 2 O of the surface", "atoms_like_it_with_itself": 1, "bond_lengths_ang": {"C": [2.28, 2.4], "surface O": [1.93, 1.99]}, "height_over_the_clean_face's_outermost_heavy_atom_ang": 0.2, "binding_energy_eV": {"r²SCAN": 56.2, "HSE06": 56.3, "PBEsol": 55.95}, "shifts": [{"from": "free MgCp2's Mg bonded to 10 C", "eV": {"r²SCAN": -0.46, "HSE06": -0.36, "PBEsol": -0.55}, "initial-state_part_in_r²SCAN_eV": 0.72, "final-state_part_in_r²SCAN_eV": -1.18}], "in_r²SCAN": {"bader_charge_without_and_with_the_hole_e": [1.66, 2.12], "species'_gain_of_bader_electrons_with_the_hole": 0.25, "correction_for_the_hole's_images_already_included_eV": 2.83}}, {"line": "C 1s", "atom": "C2", "which_is": "C in MgCp2, bonded to H and 2 C, and to Zn of the surface", "atoms_like_it_with_itself": 1, "bond_lengths_ang": {"H": [1.09], "C": [1.43, 1.44], "surface Zn": [2.15]}, "height_over_the_clean_face's_outermost_heavy_atom_ang": 0.5, "binding_energy_eV": {"r²SCAN": 289.87, "HSE06": 289.93, "PBEsol": 289.92}, "shifts": [{"from": "free MgCp2's C bonded to H, 2 C and Mg", "eV": {"r²SCAN": -0.1, "HSE06": -0.07, "PBEsol": -0.16}, "initial-state_part_in_r²SCAN_eV": 1.16, "final-state_part_in_r²SCAN_eV": -1.26}], "in_r²SCAN": {"bader_charge_without_and_with_the_hole_e": [-0.26, -1.31], "species'_gain_of_bader_electrons_with_the_hole": 0.25, "correction_for_the_hole's_images_already_included_eV": 2.9}}, {"line": "C 1s", "atom": "C3", "which_is": "C in MgCp2, bonded to H and 2 C, and to Ga of the surface", "atoms_like_it_with_itself": 1, "bond_lengths_ang": {"H": [1.08], "C": [1.42, 1.44], "surface Ga": [2.28]}, "height_over_the_clean_face's_outermost_heavy_atom_ang": 1.1, "binding_energy_eV": {"r²SCAN": 289.41, "HSE06": 289.45, "PBEsol": 289.48}, "shifts": [{"from": "free MgCp2's C bonded to H, 2 C and Mg", "eV": {"r²SCAN": -0.56, "HSE06": -0.56, "PBEsol": -0.6}, "initial-state_part_in_r²SCAN_eV": 0.71, "final-state_part_in_r²SCAN_eV": -1.27}], "in_r²SCAN": {"bader_charge_without_and_with_the_hole_e": [-0.15, -1.28], "species'_gain_of_bader_electrons_with_the_hole": 0.24, "correction_for_the_hole's_images_already_included_eV": 2.93}}, {"line": "C 1s", "atom": "C4", "which_is": "C in MgCp2, bonded to H, 2 C and Mg", "atoms_like_it_with_itself": 2, "bond_lengths_ang": {"H": [1.09], "C": [1.41, 1.42], "Mg": [2.4]}, "height_over_the_clean_face's_outermost_heavy_atom_ang": 1.1, "binding_energy_eV": {"r²SCAN": 289.57, "HSE06": 289.63, "PBEsol": 289.61}, "shifts": [{"from": "free MgCp2's C bonded to H, 2 C and Mg", "eV": {"r²SCAN": -0.4, "HSE06": -0.38, "PBEsol": -0.47}, "initial-state_part_in_r²SCAN_eV": 0.84, "final-state_part_in_r²SCAN_eV": -1.24}], "in_r²SCAN": {"bader_charge_without_and_with_the_hole_e": [-0.34, -1.36], "species'_gain_of_bader_electrons_with_the_hole": 0.22, "range_of_the_like_atoms'_initial-state_shifts_from_this_one_eV": [0.0, 0.34], "correction_for_the_hole's_images_already_included_eV": 2.93}}, {"line": "C 1s", "atom": "C5", "which_is": "C in MgCp2, bonded to H and 2 C", "atoms_like_it_with_itself": 6, "bond_lengths_ang": {"H": [1.08], "C": [1.41, 1.42]}, "height_over_the_clean_face's_outermost_heavy_atom_ang": 1.5, "binding_energy_eV": {"r²SCAN": 289.54, "HSE06": 289.6, "PBEsol": 289.58}, "shifts": [{"from": "free MgCp2's C bonded to H, 2 C and Mg", "eV": {"r²SCAN": -0.43, "HSE06": -0.41, "PBEsol": -0.5}, "initial-state_part_in_r²SCAN_eV": 0.88, "final-state_part_in_r²SCAN_eV": -1.31}], "in_r²SCAN": {"bader_charge_without_and_with_the_hole_e": [-0.18, -1.25], "species'_gain_of_bader_electrons_with_the_hole": 0.19, "range_of_the_like_atoms'_initial-state_shifts_from_this_one_eV": [-0.55, 0.51], "correction_for_the_hole's_images_already_included_eV": 2.96}}, {"line": "Zn 2p3/2", "atom": "Zn6", "which_is": "surface Zn bonded to 3 O, and to C of the species", "atoms_like_it_with_itself": 1, "bond_lengths_ang": {"O": [1.95, 2.0, 2.07], "species C": [2.15]}, "height_over_the_clean_face's_outermost_heavy_atom_ang": -1.5, "binding_energy_eV": {"r²SCAN": 1027.38, "HSE06": 1027.48, "PBEsol": 1027.23}, "shifts": [{"from": "the substrate's own line", "eV": {"r²SCAN": 0.22, "HSE06": 0.18, "PBEsol": 0.23}, "initial-state_part_in_r²SCAN_eV": 0.41, "final-state_part_in_r²SCAN_eV": -0.19}], "in_r²SCAN": {"bader_charge_without_and_with_the_hole_e": [1.21, 1.73], "correction_for_the_hole's_images_already_included_eV": 2.72}}, {"line": "O 1s", "atom": "O7", "which_is": "surface O bonded to Ga, Zn and In, and to Mg of the species", "atoms_like_it_with_itself": 1, "bond_lengths_ang": {"Ga": [1.89], "Zn": [2.0], "In": [2.4], "species Mg": [1.99]}, "height_over_the_clean_face's_outermost_heavy_atom_ang": -1.7, "binding_energy_eV": {"r²SCAN": 536.19, "HSE06": 536.16, "PBEsol": 536.24}, "shifts": [{"from": "the substrate's own line", "eV": {"r²SCAN": 0.15, "HSE06": 0.11, "PBEsol": 0.15}, "initial-state_part_in_r²SCAN_eV": 0.08, "final-state_part_in_r²SCAN_eV": 0.07}], "in_r²SCAN": {"bader_charge_without_and_with_the_hole_e": [-1.37, -0.84], "correction_for_the_hole's_images_already_included_eV": 2.67}}, {"line": "Ga 2p3/2", "atom": "Ga8", "which_is": "surface Ga bonded to 4 O, and to C of the species", "atoms_like_it_with_itself": 1, "bond_lengths_ang": {"O": [1.88, 1.94, 1.97, 2.02], "species C": [2.28]}, "height_over_the_clean_face's_outermost_heavy_atom_ang": -0.9, "binding_energy_eV": {"r²SCAN": 1122.82, "HSE06": 1122.96, "PBEsol": 1122.62}, "shifts": [{"from": "the substrate's own line", "eV": {"r²SCAN": -0.2, "HSE06": -0.2, "PBEsol": -0.14}, "initial-state_part_in_r²SCAN_eV": -0.2, "final-state_part_in_r²SCAN_eV": 0.0}], "in_r²SCAN": {"bader_charge_without_and_with_the_hole_e": [1.81, 2.09], "correction_for_the_hole's_images_already_included_eV": 2.75}}, {"line": "O 1s", "atom": "O9", "which_is": "surface O bonded to Ga and In, and to Mg of the species", "atoms_like_it_with_itself": 1, "bond_lengths_ang": {"Ga": [1.84], "In": [2.04], "species Mg": [1.93]}, "height_over_the_clean_face's_outermost_heavy_atom_ang": -0.1, "binding_energy_eV": {"r²SCAN": 536.23, "HSE06": 536.24, "PBEsol": 536.3}, "shifts": [{"from": "the substrate's own line", "eV": {"r²SCAN": 0.19, "HSE06": 0.19, "PBEsol": 0.22}, "initial-state_part_in_r²SCAN_eV": -0.1, "final-state_part_in_r²SCAN_eV": 0.29}], "in_r²SCAN": {"bader_charge_without_and_with_the_hole_e": [-1.32, -0.8], "correction_for_the_hole's_images_already_included_eV": 2.74}}], "agreement_of_the_functionals": {"shifts_whose_sign_they_agree_on": 8, "shifts_whose_sign_they_disagree_on": 0, "other_shifts_within_0.1_eV_of_zero_in_one_or_more": 1, "their_mean_span": "0.07 eV, or 24% of the shifts' mean size"}, "clean_face's_top_atoms'_binding_energies_in_r²SCAN_eV": ["Ga bonded to 4 O, 2.5 Å deep: 1122.68", "Ga bonded to 4 O, 1.2 Å deep: 1123.17", "Zn bonded to 3 O, 3.0 Å deep: 1027.48", "Zn bonded to 3 O, 1.9 Å deep: 1028.13", "O bonded to Ga and In, 0.0 Å deep: 535.19", "O bonded to 2 Ga and Zn, 3.1 Å deep: 536.43", "O bonded to Zn and 2 Ga, 0.9 Å deep: 537.14", "O bonded to Ga, Zn and In, 2.0 Å deep: 536.06", "O bonded to Ga, Zn and In, 2.1 Å deep: 536.50", "O bonded to 3 Ga, 2.8 Å deep: 535.98", "O bonded to 3 Ga, 1.5 Å deep: 537.15", "O bonded to 2 Ga, 0.4 Å deep: 535.70"], "structure": {"about": "In Å, with z along the outward normal. The atoms with lines are numbered, and the rest of the species and the slab's nearest atoms follow.", "cell_ang": [[10.829, 0.0, 0.0], [0.318, 10.751, 0.0], [0.0, 0.0, 25.0]], "atoms": ["Mg1 0.00 0.00 0.00", "C2 0.10 -3.21 0.31", "C3 -1.65 3.16 0.92", "C4 -2.03 0.91 0.90", "C5 -1.12 1.91 1.31", "Zn6 -0.59 -2.60 -1.63", "O7 -0.38 -0.62 -1.85", "Ga8 -1.22 4.10 -1.12", "O9 1.51 1.16 -0.32", "C -0.62 -2.34 1.18", "C 0.28 -1.44 1.75", "C 1.59 -1.75 1.25", "C 1.49 -2.84 0.40", "H -0.29 -4.20 0.06", "H -1.68 -2.44 1.39", "H 0.05 -0.71 2.52", "H 2.51 -1.25 1.55", "H 2.33 -3.35 -0.05", "C -2.92 2.91 0.30", "C -3.12 1.53 0.25", "H -0.23 1.79 1.93", "H -1.34 4.12 1.34", "H -3.63 3.67 0.01", "H -4.01 1.03 -0.11", "H -2.02 -0.13 1.20", "Ga 1.03 2.46 -1.53", "O -2.07 5.65 -0.47", "Ga -1.53 0.74 -2.49", "O -1.44 4.90 -2.87", "O -2.31 -2.79 -2.51", "O 0.74 4.18 -0.97", "O -0.78 2.30 -1.93", "In 3.03 0.36 -1.42", "O 0.65 -3.88 -2.69", "O 4.97 0.57 -1.12", "In 0.86 -0.74 -3.90", "O 3.64 6.02 -1.87", "Zn 2.61 -3.09 -2.57", "O -0.77 0.57 -4.22", "O 2.39 2.05 -2.72", "Zn 1.91 5.37 -1.70", "Ga -2.54 6.27 -2.09", "O -3.22 0.16 -2.62", "O 2.32 -1.24 -2.48", "Ga 5.78 0.53 -2.71", "Ga 0.14 -4.24 -4.43", "O 0.23 -2.46 -5.01", "Ga -2.61 4.73 -4.36"]}, "run_times": ["the ground state of a slab in VASP, in PBEsol and then r²SCAN and then HSE06, with its answer to a field (114 atoms): 2,520 s on 16 vCPUs (AMD EPYC).", "a core hole of a slab in VASP, in PBEsol and then r²SCAN and then HSE06, 9 runs (114 atoms): 888 to 1,510 s each on 16 vCPUs (AMD EPYC, Intel Xeon)."]}